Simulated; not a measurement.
{"formula": "K2Na4Be2O5", "space_group": "P4_2/mnm", "property": "point defect", "of": {"defect": "F on O's site", "site": ["O", "8j", 0.2257, 0.2257, 0.3619]}, "method": {"name": "r²SCAN supercell at one k-point, searched from several starting structures in PBEsol, corrected for its size, and set against HSE06's band edges", "program": "VASP 6.6.1, with our DFT code for the band edges and the permittivity, and pydefect 0.10.1 for the correction"}, "notes": ["Charges from +1 to −1 were calculated, in a supercell of 104 atoms whose images lie 11.8 Å apart. There, at one mean-value k-point, away from Γ, VASP relaxed eleven defect structures with PBEsol, and then, with r²SCAN, the best at each charge that the defect held. A relaxation stops, often at its first step in the second functional, once it is predicted to gain under 4 meV more in the first or 8 meV in the second, and that gain is counted. One that runs out of steps may have up to 50 meV left. The size correction (after Kumagai and Oba) uses a static permittivity of 6.4 to 7.3 by axis. Of two sites it is on the one that is lowest at a charge of +1, by 0.47 eV in PBEsol. Its other charges were started only there, and on another site its levels may differ.", "The remaining notes are on the crystal's structure and ground state.", "The gap in r²SCAN is typically 20 to 30% too narrow, by our tests."], "caution": "Some of these results are doubtful; see the notes after them.", "structure": {"cell": {"a": 5.923, "c": 9.948}, "sites": [["K", "4f", 0.32, 0.32, 0], ["Na", "4d", 0, 0.5, 0.25], ["Na", "4e", 0, 0, 0.2256], ["Be", "4g", 0.1873, 0.8127, 0], ["O", "2a", 0, 0, 0], ["O", "8j", 0.2257, 0.2257, 0.3619]], "relaxed_in": "r²SCAN", "starting_structure": "a calculated one from the Materials Project"}, "values": {"host_band_gap_eV": 4.14, "stable_charges": [1, 0], "further_charges_may_be_stable": true, "transition_levels": [{"charges": "+1/0", "above_valence_band_eV": null, "below_conduction_band_eV": null}], "formation_energy_with_fermi_level_at_valence_band_top_eV": {"+1": -1.81, "0": null, "-1": 6.46}, "formation_energy_with_fermi_level_in_mid_gap_eV": 0.27, "growth_for_these_energies": {"favours_the_defect": "most", "chemical_potentials_from_elements_at_0_K_eV": {"F": -5.87, "O": -4.31}, "in_equilibrium_with": ["elemental K", "solid NaF from the Materials Project", "solid Na₂BeO₂ from the Materials Project", "solid KNa₅Be₈O₁₁ (structure by analogy)"]}}, "ground_state": {"method": "r²SCAN", "program": "our DFT code", "energy_above_hull_meV_per_atom": 0, "magnetic_order": "none"}, "notes_on_the_results": {"notes": ["Aligned by the mean electrostatic potential, HSE06's valence-band top lies 0.80 eV below r²SCAN's, and its conduction-band bottom 0.18 eV above r²SCAN's, whose gap is 3.17 eV with the supercell's settings. Unless it is said below, a deep level stays put while those edges move, so its depth changes by that edge's shift.", "The level (+1/0) isn't settled: at a charge of 0, the search for a trapped electron found only one that has at most a quarter of its orbital on any one atom, and whose depth this method can't give. Such a carrier can still be a small polaron that one atom shares with its neighbours. By r²SCAN or r²SCAN+rVV10, with the self-interaction taken out, most that we examined had over two thirds of their orbital on seven atoms. Whatever that state's energy, the charges +1 and −1 cross 4.13 eV above the valence-band top and 0.01 eV below the conduction-band bottom, so the donor level is at least that deep. It isn't known whether the defect can turn negative.", "At a charge of +1, it has 1 Be at 1.64 Å and 2 Na at 2.44 to 2.57 Å, where O had 1 Be at 1.55 Å and 3 Na at 2.33 to 2.38 Å (of which 1 Na is now 2.58 Å away).", "At a charge of −1 it or the atoms near it can rearrange, but the best such structure that was found misses being stable by 0.11 eV where it comes nearest: it has 1 Be at 1.62 Å, 1 Na at 2.24 Å and 2 K at 2.44 Å, where O had 1 Be at 1.55 Å and 3 Na at 2.33 to 2.38 Å (of which 2 Na are now 3.82 to 4.58 Å away), and lies 2.1 Å off the site.", "At a charge of −1 the extra electrons spread widely from each of the search's usual starting structures that settled in PBEsol, whose conduction band lies too low. So three distorted starting structures were relaxed again at a k-point where that band lies 0.67 eV higher. The lowest structure that kept those electrons localised was relaxed in r²SCAN at the usual k-point, and kept them there too.", "These further numbers aren't settled. At a charge of 0 the search for a trapped electron found one that is bound by 0.74 eV, but only 20% of it lies on its leading atom. The distortion that traps the electron costs 1.19 eV, so that its light would peak at 2.22 eV.", "These numbers aren't settled, and are only for information. With the Fermi level at the valence-band top, the formation energy came out at 2.20 eV or less at a charge of 0. A bound isn't a run's energy, but that of the next charge with a weakly bound carrier added.", "F₂ and O₂ are taken as no richer than at 1000 K and 1 bar, and all else is at 0 K. With the Fermi level less than 1.81 eV above the valence-band top its energy is below zero, so it would form until it had pushed the Fermi level back.", "Only the nearest neighbours are listed, so longer bonds may be left out. HSE06 often makes so wide a gap too narrow, by a few tenths of an eV or, in the widest, by over 2 eV, so levels may lie further from one edge or both than is given, and one just inside the true gap may be missed. The edges' error also passes into the formation energies of charged states, and of those with a shallow or localised carrier."], "on_the_method": {"known_error": "Twenty donors' levels were 0.15 eV from measured ones on average, but the seven deeper than 0.1 eV were 0.4 off and the worst 1.4; formation energies were 0.5 eV off for Schottky and Frenkel pairs, nearly all in halides, and a like calculation of neutral oxygen vacancies was 0.8 eV off."}}, "run_times": {"this_property": ["Our DFT code, r²SCAN single point (26 atoms, 36 k-points): 16 s on 4 vCPUs (Intel Xeon).", "Our DFT code, HSE06 single point with band energies (26 atoms, 18 k-points, bands at 1 k-point): 33 s on 16 vCPUs (AMD EPYC).", "Our DFT code, r²SCAN single point with band energies (26 atoms, 75 k-points, bands at 4 k-points): 12 s on 4 vCPUs (Intel Xeon).", "Our DFT code, r²SCAN DFPT Γ-point phonons, permittivity and Born charges with their ground state (26 atoms, 36 k-points, further k-points of its own for the field's response): 37 s on 16 vCPUs (AMD EPYC).", "pydefect, finite-size charge corrections, 15 runs: 2 to 4 s each on 4 vCPUs, summing to 41 s.", "Its runs, timed or not, include those on the perfect crystal, and any on an element, but not those behind its hull of competing phases."]}}